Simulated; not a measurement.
{"formula": "Mn(PO4)F", "space_group": "P-1", "property": "surface energy and band edges", "of": {"face": "(0 1 -1)", "termination": "half a plane of O, with P at 1.49 Å, half a plane of O at 1.62 Å and 2 O at 2.13 Å beneath it as cut"}, "method": {"name": "r²SCAN+U (U = 1.7 eV on Mn) on a slab, with HSE06 for the band edges that are marked so", "program": "dft", "known_error": "Magnets with a gap are untested, and on ten faces of other crystals ionisation energies were on average 0.8 eV too low in r²SCAN and 0.4 eV off in HSE06, and up to 1.7 and 1.1 too low. No slab in those tests had a U."}, "notes": ["The slab was started in the crystal's magnetic order, and no other was tried at the face.", "The band edges are the crystal's own, and leave out the face's states in the gap.", "The moments are sizes, for each element's outermost atoms, however deep those lie. Each is within a sphere whose radius is about 0.4 of its atom's shortest bond, so a change in that bond at the face changes the value by that alone.", "The cut isn't flat, but goes round some atoms.", "The cut breaks 6.0 Mn–O (1.87 Å) bonds per nm², for the two new faces together.", "With a U, the d or f electrons at a face may have several states, and no other was sought.", "The slab is bare and stoichiometric. A learned potential (PET-OMat) chose its cut and starting positions, from which r²SCAN+U relaxed it, with its middle held. A reconstruction may have been missed.", "The remaining notes are on the crystal's structure and ground state.", "In our tests on oxides, the gap in r²SCAN with a U missed measured ones by 0.5 eV on average, and was about as often too wide as too narrow.", "r²SCAN+U can choose the wrong magnetic order, or give one to a crystal that really has none."], "values": {"surface_energy_J_per_m2": 0.78, "ionisation_energy_eV": 8.41, "electron_affinity_eV": 7.65, "ionisation_energy_hse06_eV": 9.01, "electron_affinity_hse06_eV": 7.08, "gap_at_face_eV": 0.42, "filled_surface_states_above_valence_top_eV": 0.34, "tensile_surface_stress_averaged_over_directions_N_per_m": -0.6, "outer_atoms_move_out_from_slab_middle_A": {"O": 0.06}, "moment_within_spheres_of_topmost_atoms_μB": {"Mn": {"least": 2.6, "greatest": 3.26}}, "their_moment_within_spheres_in_the_crystal_μB": {"Mn": 2.56}}, "structure": {"cell": {"a": 5.014, "b": 5.062, "c": 7.04, "alpha": 109.58, "beta": 106.96, "gamma": 97.06}, "sites": [["Mn", "1a", 0, 0, 0], ["Mn", "1h", 0.5, 0.5, 0.5], ["P", "2i", 0.0599, 0.3805, 0.7364], ["O", "2i", 0.1458, 0.1658, 0.8395], ["O", "2i", 0.1617, 0.6906, 0.9088], ["O", "2i", 0.2051, 0.3467, 0.569], ["O", "2i", 0.2687, 0.7052, 0.3782], ["F", "2i", 0.3537, 0.183, 0.2323]], "relaxed_in": "r²SCAN+U (U = 1.7 eV on Mn)", "starting_structure": "a calculated one from the Materials Project", "slab": {"atoms": 70, "thickness_A": 23.4, "surface_cell": {"a": 5.01, "b": 7.04, "gamma": 109.4}}}, "ground_state": {"method": "r²SCAN+U", "program": "dft", "energy_above_hull_meV_per_atom": 31, "magnetic_order": "ferromagnetic"}, "run_times": {"this_property": ["The learned potential PET-OMat, first guess at the structure, which DFT may not use (14 atoms): 10 s on 4 vCPUs (AMD EPYC).", "The learned potential PET-OMat, screening and relaxations of candidate slabs, 4 runs (at most 96 atoms): from 82 s (1 face) to 7.6 min (17 faces) on 16 vCPUs (Intel Xeon), summing to 14 min.", "r²SCAN+U relaxation in a fixed cell, 6 runs (spin-polarised, cell with vacuum): from 90 s (42 atoms, 20 k-points, 8 steps) to 5.7 min (140 atoms, 10 k-points, 9 steps) on 16 vCPUs (AMD EPYC), summing to 16 min.", "r²SCAN+U single point, 12 runs (spin-polarised): from 10 s (14 atoms, 192 k-points) to 3.7 min (140 atoms, 18 k-points, cell with vacuum) on 16 vCPUs (AMD EPYC), summing to 13 min.", "r²SCAN+U single point with band energies, 4 runs (spin-polarised): from 13 s (14 atoms, 140 k-points, bands at 1 k-point) to 6.5 min (140 atoms, 18 k-points, bands at 22 k-points, cell with vacuum) on 16 vCPUs (AMD EPYC), summing to 11 min.", "r²SCAN+U single point with band energies (14 atoms, 48 k-points, bands at 1 k-point, spin-polarised): 9 s on 4 vCPUs (AMD EPYC).", "HSE06 single point with band energies (14 atoms, 48 k-points, bands at 4 k-points, spin-polarised): 26 s on 16 vCPUs (AMD EPYC).", "HSE06 single point, 3 runs (spin-polarised, cell with vacuum): from 3.6 min (42 atoms, 12 k-points) to 9.8 min (84 atoms, 8 k-points) on 16 vCPUs, summing to 18 min.", "Together these used 20 vCPU-hours.", "These runs were for 3 cuts of its faces together."]}}